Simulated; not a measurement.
{"material": "amorphous SiO₂/largely crystalline HfO₂ with an oxide layer of 50% Ba and 50% P", "family": "dipole layers between amorphous silica and largely crystalline hafnia", "design": {"dopant": "P", "codopant": "Ba", "share": 50}, "added_cations_1e14_per_cm2": {"Ba": 3.63, "P": 3.63}, "method": "Learned potentials made this structure. NEP89 quenched the two films, and PET-MAD relaxed them, and then, with every mass set to 25 u, melted the middle of the stack at 5000 K, held it at 3200 K for 4.5 ps, cooled it to 1400 K in 9 ps and then to 100 K, and relaxed it. r²SCAN at 500 eV (PAW, Γ point, dipole correction) then relaxed it for up to 12 steps, towards 0.12 eV/Å. Atoms tagged 0 stayed where the potentials put them, and those tagged 2 moved as one body. The undoped stacks' and crystalline oxides' values were calculated beforehand in the DFT code, with the same PAW files. A threshold shift is the vacuum step of a blank, which is the same stack with a layer of HfO₂, less this stack's. In trials with P alone, no chain of bonds joined the silica to the hafnia in 3 of 16 cells. The shift of such a cell is that of two separate faces with the oxide between them, and not of a bonded gate stack.", "check_against_measurements": "This method missed its check: for six elements, differences between mean shifts were 0.32 V off, where 0.25 was allowed and predicting no change gives 0.44. That supports a large change's direction, and not its size. The other quantities are unchecked. No measured shift was compared for Ba. No measured shift was compared for P.", "limits": "There is no silicon channel, gate metal or fixed charge, and the layer was put at the interface by hand. The potentials have no explicit long-range electrostatics. PET-MAD's energies favour large dipoles more than r²SCAN's do, so it probably exaggerates differences between layers. The slab's free faces can set its gap. The melt's height is fixed by an assumed volume for each oxide, which the added thickness mostly repeats.", "note": "This is one small glass. Its step scatters from glass to glass by 0.6 to 1.2 V, depending on the layer, so only the mean of many is a prediction. A state's shares are as the DFT code divides it among the atoms, and another division would give other shares.", "zero_of_the_shifts": "The blank only adds HfO₂ to HfO₂, which should shift nothing, yet its vacuum step lies 0.26 ± 0.05 V from that of the stack with no layer, for an unknown cause. So the zero of these shifts is unsure by about that much, and those from the blank were mostly more negative than the measured ones.", "threshold_shift_of_all_cells_V": {"mean": -0.84, "standard_error": 0.082, "cells": 128, "mean_from_the_stack_with_no_layer": -0.575}, "r2SCAN": {"vacuum_step_hafnia_less_silica_eV": 0.014, "slab_gap_eV": 4.063, "highest_filled_state_shares": {"O": 0.95, "Si": 0.0, "Hf": 0.05, "Ba": 0.0, "P": 0.0}, "lowest_empty_state_shares": {"O": 0.69, "Si": 0.2, "Hf": 0.03, "Ba": 0.07, "P": 0.01}, "threshold_shift_V": -1.38, "largest_force_left_eV_per_angstrom": 0.079, "dopants": {"Ba": {"effective_coordination_number": 5.4, "oxygen_bond_angstrom": 2.675, "share_of_its_oxygens_on_Si": 0.36, "share_of_its_oxygens_on_Hf": 0.45}, "P": {"effective_coordination_number": 3.8, "oxygen_bond_angstrom": 1.535, "share_of_its_oxygens_on_Si": 0.2, "share_of_its_oxygens_on_Hf": 0.4}}, "Si_O_Si_bridges": 45, "oxygens_on_one_Si": 6, "O_O_bonds": 0}, "structure_from_the_learned_potentials": {"cell_angstrom": [10.5, 10.5, 30.0], "elements": "O O O O O Si Si O Si Si Si Si O O O O O O Si O O O Si O Si Si O Si Si O O O O O O Si O O O O Si O O O O Si Si Si O O O Si Si Si O O O O O O O Si O O O Si O O Si Si O O Hf O O O Hf Hf O O O O Hf O O Hf O O Hf O Hf O O O Hf O O O O O Hf Hf O O O O O O O Hf O O O O O O O Hf Hf Hf Hf O O O O O Hf O O Hf Hf O O Hf Hf O O Hf Hf O Hf Hf O O Ba P Ba O O O O O Ba O P P Ba O O O O O O O O P", "tags": "0001110111010010110000111011001110100011000101001010110000100111100011111221121121211121112222111222211222222112111211222111222222121121121112211111111111111111111111", "positions_angstrom": [[0.65, 7.372, 8.621], [7.923, 1.244, 8.849], [8.606, 9.774, 5.836], [1.292, 9.176, 15.965], [2.734, 10.038, 11.264], [7.971, 6.705, 9.933], [7.054, 9.508, 6.279], [6.87, 6.775, 11.135], [7.967, 2.848, 9.22], [6.908, 6.096, 12.617], [3.577, 5.791, 7.211], [3.044, 9.084, 12.586], [9.646, 9.429, 8.144], [1.666, 3.479, 5.284], [8.84, 8.023, 10.013], [0.365, 2.667, 7.382], [1.643, 2.797, 13.153], [4.191, 5.431, 10.845], [6.63, 6.561, 7.014], [2.725, 1.775, 6.906], [2.504, 6.864, 6.612], [7.392, 6.573, 8.459], [0.823, 9.21, 14.448], [0.685, 1.176, 11.397], [9.091, 4.42, 11.387], [6.426, 0.661, 8.587], [5.527, 0.812, 9.917], [0.655, 1.504, 12.99], [10.016, 9.482, 6.576], [9.395, 3.806, 5.512], [10.434, 4.39, 12.329], [8.989, 5.485, 10.195], [3.974, 9.979, 13.588], [0.58, 0.2, 6.393], [7.672, 7.165, 13.687], [1.262, 1.297, 7.396], [8.175, 3.65, 7.825], [7.003, 2.709, 5.585], [6.52, 3.281, 9.811], [3.984, 3.086, 9.662], [0.353, 3.848, 6.236], [1.536, 0.612, 8.824], [5.041, 6.431, 7.303], [5.268, 2.27, 12.009], [3.737, 4.37, 6.466], [3.96, 6.094, 12.292], [5.783, 1.675, 5.895], [3.136, 2.977, 5.9], [8.972, 3.04, 10.516], [4.432, 2.27, 5.168], [1.786, 8.424, 13.4], [7.929, 3.869, 6.238], [3.25, 4.505, 9.904], [1.422, 0.093, 10.408], [6.676, 9.743, 7.852], [6.801, 7.912, 6.109], [5.627, 1.62, 7.529], [6.175, 0.134, 5.453], [5.378, 5.869, 13.099], [0.434, 5.36, 6.852], [0.163, 8.031, 6.159], [10.188, 8.48, 9.305], [0.516, 9.273, 10.408], [7.877, 4.756, 12.487], [3.819, 7.714, 12.132], [0.928, 6.899, 7.065], [2.892, 5.455, 8.643], [7.207, 5.324, 6.127], [5.267, 2.435, 10.459], [1.577, 4.192, 12.288], [1.887, 4.125, 10.709], [2.613, 5.325, 12.914], [1.137, 0.504, 17.111], [1.515, 0.258, 22.82], [10.26, 8.363, 24.83], [6.762, 6.582, 21.146], [8.706, 0.203, 20.629], [3.263, 1.674, 23.303], [1.392, 1.582, 18.967], [5.119, 3.752, 19.746], [6.764, 0.304, 24.774], [0.27, 4.012, 18.021], [10.261, 6.923, 23.306], [5.204, 9.344, 16.202], [10.241, 4.466, 20.888], [8.531, 5.684, 20.612], [5.011, 8.037, 23.016], [4.912, 7.004, 18.604], [1.595, 0.104, 20.532], [5.981, 9.072, 20.269], [5.012, 9.511, 24.405], [8.523, 5.509, 22.82], [3.262, 0.305, 24.776], [8.509, 8.035, 23.018], [3.448, 2.8, 19.338], [3.21, 1.503, 21.081], [5.708, 2.006, 15.24], [6.758, 8.363, 24.832], [5.012, 2.789, 23.013], [6.763, 5.554, 24.775], [5.012, 4.26, 24.403], [1.495, 5.678, 20.702], [10.326, 1.523, 21.147], [10.265, 5.554, 24.78], [3.262, 5.556, 24.778], [3.263, 8.365, 24.83], [8.523, 0.257, 22.82], [1.514, 5.508, 22.821], [10.264, 0.303, 24.778], [10.259, 8.128, 19.473], [2.16, 3.924, 20.248], [8.512, 2.786, 23.018], [3.216, 6.699, 21.204], [10.43, 9.512, 20.985], [9.651, 1.794, 13.665], [1.511, 8.036, 23.019], [3.258, 9.449, 20.476], [4.46, 0.328, 15.406], [3.26, 6.925, 23.305], [6.76, 6.924, 23.306], [1.512, 9.51, 24.405], [10.227, 6.908, 21.185], [2.798, 3.713, 17.577], [8.84, 6.733, 18.95], [5.017, 0.262, 22.82], [10.264, 3.113, 24.827], [8.512, 9.509, 24.405], [6.76, 3.115, 24.829], [1.515, 2.786, 23.016], [1.514, 4.259, 24.405], [10.162, 2.95, 19.645], [3.264, 3.114, 24.829], [8.685, 1.593, 19.155], [5.001, 7.327, 20.461], [6.761, 1.676, 23.304], [1.288, 6.801, 19.049], [8.638, 9.382, 19.178], [8.515, 4.26, 24.404], [4.876, 0.13, 20.693], [4.969, 1.251, 19.044], [6.665, 2.584, 19.367], [10.263, 1.673, 23.303], [5.013, 5.51, 22.819], [8.102, 3.961, 19.719], [2.845, 7.252, 17.134], [6.71, 2.988, 15.868], [6.376, 10.468, 12.317], [9.807, 8.508, 14.419], [6.808, 1.292, 21.056], [1.318, 5.024, 16.009], [9.846, 6.87, 12.562], [7.767, 0.256, 14.506], [6.964, 8.269, 17.639], [1.037, 9.607, 18.628], [1.387, 3.817, 16.945], [8.868, 1.151, 14.927], [9.412, 5.038, 14.921], [8.57, 9.162, 12.351], [3.009, 0.681, 16.61], [8.248, 2.504, 15.493], [9.787, 0.56, 15.975], [6.657, 2.808, 17.368], [1.08, 0.236, 13.879], [6.765, 4.402, 15.403], [1.009, 2.496, 16.255], [9.023, 7.976, 13.113]]}, "structure_after_r2SCAN": {"cell_angstrom": [10.5, 10.5, 30.0], "elements": "O O O O O Si Si O Si Si Si Si O O O O O O Si O O O Si O Si Si O Si Si O O O O O O Si O O O O Si O O O O Si Si Si O O O Si Si Si O O O O O O O Si O O O Si O O Si Si O O Hf O O O Hf Hf O O O O Hf O O Hf O O Hf O Hf O O O Hf O O O O O Hf Hf O O O O O O O Hf O O O O O O O Hf Hf Hf Hf O O O O O Hf O O Hf Hf O O Hf Hf O O Hf Hf O Hf Hf O O Ba P Ba O O O O O Ba O P P Ba O O O O O O O O P", "tags": "0001110111010010110000111011001110100011000101001010110000100111100011111221121121211121112222111222211222222112111211222111222222121121121112211111111111111111111111", "positions_angstrom": [[0.65, 7.372, 8.621], [7.923, 1.244, 8.849], [8.606, 9.774, 5.836], [1.212, 9.502, 15.985], [2.694, 10.09, 11.232], [7.971, 6.72, 9.93], [7.054, 9.508, 6.279], [6.86, 6.803, 11.111], [7.965, 2.852, 9.227], [6.906, 6.159, 12.615], [3.577, 5.791, 7.211], [3.006, 9.184, 12.579], [9.646, 9.429, 8.144], [1.666, 3.479, 5.284], [8.828, 8.044, 10.001], [0.365, 2.667, 7.382], [1.671, 2.866, 13.069], [4.199, 5.504, 10.828], [6.63, 6.561, 7.014], [2.725, 1.775, 6.906], [2.504, 6.864, 6.612], [7.392, 6.573, 8.459], [0.787, 9.385, 14.465], [0.64, 1.252, 11.322], [9.091, 4.464, 11.387], [6.426, 0.661, 8.587], [5.521, 0.808, 9.911], [0.614, 1.634, 12.902], [10.016, 9.482, 6.576], [9.395, 3.806, 5.512], [10.437, 4.488, 12.309], [9.003, 5.516, 10.182], [3.93, 10.147, 13.495], [0.58, 0.2, 6.393], [7.682, 7.29, 13.612], [1.262, 1.297, 7.396], [8.175, 3.65, 7.825], [7.003, 2.709, 5.585], [6.512, 3.263, 9.812], [3.986, 3.113, 9.691], [0.353, 3.848, 6.236], [1.536, 0.612, 8.824], [5.041, 6.431, 7.303], [5.25, 2.25, 12.017], [3.737, 4.37, 6.466], [3.952, 6.193, 12.264], [5.783, 1.675, 5.895], [3.136, 2.977, 5.9], [8.962, 3.079, 10.518], [4.432, 2.27, 5.168], [1.784, 8.559, 13.471], [7.929, 3.869, 6.238], [3.263, 4.54, 9.922], [1.385, 0.127, 10.4], [6.676, 9.743, 7.852], [6.801, 7.912, 6.109], [5.627, 1.62, 7.529], [6.175, 0.134, 5.453], [5.364, 5.996, 13.075], [0.434, 5.36, 6.852], [0.163, 8.031, 6.159], [10.189, 8.485, 9.312], [0.493, 9.298, 10.412], [7.88, 4.829, 12.469], [3.781, 7.81, 12.125], [0.928, 6.899, 7.065], [2.892, 5.455, 8.643], [7.207, 5.324, 6.127], [5.258, 2.422, 10.469], [1.573, 4.29, 12.272], [1.882, 4.204, 10.694], [2.616, 5.417, 12.87], [1.107, 1.01, 16.996], [1.465, 1.03, 22.653], [10.209, 9.135, 24.663], [6.74, 7.341, 20.984], [8.674, 0.956, 20.474], [3.212, 2.446, 23.136], [1.362, 2.237, 18.771], [5.06, 4.471, 19.504], [6.714, 1.076, 24.608], [0.23, 4.583, 17.663], [10.21, 7.695, 23.14], [5.146, 9.795, 16.02], [10.187, 5.188, 20.647], [8.476, 6.392, 20.443], [4.961, 8.809, 22.849], [4.897, 7.608, 18.496], [1.541, 0.828, 20.421], [5.889, 9.783, 20.057], [4.962, 10.282, 24.238], [8.472, 6.281, 22.654], [3.211, 1.077, 24.609], [8.458, 8.807, 22.852], [3.404, 3.473, 19.171], [3.16, 2.271, 20.914], [5.663, 2.353, 15.098], [6.708, 9.135, 24.666], [4.961, 3.56, 22.846], [6.713, 6.325, 24.608], [4.962, 5.032, 24.237], [1.443, 6.398, 20.539], [10.294, 2.285, 20.964], [10.214, 6.326, 24.613], [3.212, 6.327, 24.611], [3.212, 9.137, 24.664], [8.472, 1.029, 22.654], [1.464, 6.279, 22.654], [10.214, 1.075, 24.611], [10.21, 8.839, 19.345], [2.066, 4.67, 19.929], [8.462, 3.558, 22.851], [3.148, 7.428, 21.033], [10.364, 10.248, 20.863], [9.616, 2.01, 13.524], [1.461, 8.808, 22.853], [3.193, 10.197, 20.422], [4.366, 0.732, 15.203], [3.21, 7.697, 23.138], [6.709, 7.696, 23.14], [1.462, 10.282, 24.239], [10.175, 7.631, 21.024], [2.791, 4.234, 17.318], [8.793, 7.451, 18.793], [4.966, 1.033, 22.653], [10.213, 3.885, 24.661], [8.462, 10.281, 24.238], [6.71, 3.886, 24.662], [1.464, 3.558, 22.849], [1.464, 5.031, 24.238], [10.151, 3.664, 19.418], [3.214, 3.886, 24.663], [8.66, 2.323, 18.981], [4.951, 8.016, 20.332], [6.711, 2.448, 23.138], [1.214, 7.483, 18.876], [8.607, 10.118, 19.045], [8.465, 5.031, 24.238], [4.829, 0.846, 20.545], [4.91, 1.948, 18.878], [6.615, 3.299, 19.181], [10.213, 2.444, 23.137], [4.963, 6.282, 22.652], [8.022, 4.705, 19.492], [2.887, 7.581, 16.98], [6.661, 3.364, 15.656], [6.37, 10.429, 12.334], [9.792, 8.625, 14.411], [6.758, 2.037, 20.877], [1.385, 5.45, 15.66], [9.882, 6.996, 12.53], [7.75, 0.506, 14.436], [6.919, 8.964, 17.594], [1.028, 10.27, 18.571], [1.401, 4.295, 16.656], [8.822, 1.456, 14.81], [9.408, 5.328, 14.942], [8.623, 9.288, 12.313], [2.955, 1.101, 16.436], [8.188, 2.826, 15.301], [9.755, 0.959, 15.889], [6.635, 3.334, 17.162], [0.988, 0.372, 13.805], [6.721, 4.742, 15.096], [1.004, 2.955, 16.018], [9.053, 8.096, 13.075]]}, "run_times": ["melt and quench of 2 cells with the learned potential PET-MAD, 64 runs (166 atoms): 2,567 to 7,205 s each on 4 vCPUs (AMD EPYC, Intel Xeon).", "r²SCAN relaxation, 128 runs (166 atoms): 124 to 1,775 s each on 16 vCPUs (AMD EPYC, Intel Xeon).", "HSE06 single point, 4 runs (166 atoms): 391 to 830 s each on 16 vCPUs (AMD EPYC)."]}